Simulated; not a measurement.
{"material": "amorphous Y₀.₇Ga₀.₃O₁.₅ on GaN", "family": "amorphous insulators on GaN and silicon carbide", "design": {"channel": "GaN", "host": "Y", "guest": "Ga", "share": 0.3, "nitrogen": 0}, "what": "one cell of amorphous Y₀.₇Ga₀.₃O₁.₅", "formula": "Ga12Y28O60", "method": "Quenched from the melt with the learned potential PET-MAD, which also gave the vibrations, and relaxed with its cell in r²SCAN (our DFT code). The gap with vibrations is from one snapshot, so its difference from the gap at rest is noisy. A gap is at Γ. It passes over one filled level for every 20 anions, and up to as many empty ones that are spread over fewer than ten atoms. The optical permittivity is from r²SCAN in VASP.", "check_against_measurements": {"summary": "Barriers for holes were compared with 18 photoemission values from three groups, mostly of simple oxides on GaN. A change of insulator within one group's values was 0.63 eV off, against 1.03 eV for predicting no change, but among the metal oxides alone it was hardly better than predicting no change. Barriers for electrons failed the same check (1.6 eV off, no better than no change), and oxynitrides, the interface's own dipole and the other properties are unchecked.", "properties": {"barrier for holes": {"bar": "missed, with an error in a change of 0.63 eV, where 0.5 was allowed and predicting no change gives 1.03", "least_change_taken_as_resolved": "0.65 eV"}}, "failed": {"barrier for electrons": "an error in a change of 1.63 eV, against a bar of 0.50 and 1.60 for predicting no change"}}, "known_limit": "Against 12 measured cases on GaN and SiC, ten of this method's conduction edges were within about 0.8 eV, as often high as low. MgO's was about 3 eV too low, and that of an oxide of Al and Ti 1.5 eV too high. So a change in the barrier for electrons between insulators was no better than predicting none.", "caveats": ["By our own rule, a cell is partly crystallised if its cations' strongest Bragg peak is over half a perfect crystal's. Glassy ones have 0.15 to 0.4 of it, and some lie between.", "The hybrid's gaps of these glasses can miss those of real films by about 2 eV either way. Silica's is 9.9 eV against a measured 8.9 (Afanas'ev and Stesmans, 2000), and MgO's barriers on GaN are 2.3 eV for holes and 0.1 for electrons, against a measured 1.2 and 2.8 (Supardan and colleagues, 2019)."], "quench_ps": 13.8, "partly_crystallised": false, "density_g_cm3": 5.147, "optical_permittivity_zz": 3.791, "gap_ev": {"r2scan": 3.901, "hse06": 4.939, "dielectric_dependent_pbe0": 5.801, "dielectric_dependent_pbe0_with_vibrations": 5.489}, "cations": {"Ga": {"anions_around": 4.5, "median_bond_angstrom": 1.88}, "Y": {"anions_around": 6.643, "median_bond_angstrom": 2.318}}, "largest_force_left_ev_angstrom": 0.027, "structure_from_learned_potential": {"lattice_angstrom": [[11.242, 0.0, 0.0], [0.0, 11.242, 0.0], [0.0, 0.0, 11.242]], "sites_fractional": [["Ga", 0.7849, 0.1079, 0.4352], ["Ga", 0.3825, 0.5279, 0.0611], ["Ga", 0.6306, 0.5017, 0.908], ["Y", 0.3076, 0.8541, 0.8301], ["Y", 0.8508, 0.4521, 0.0981], ["O", 0.5211, 0.2018, 0.2716], ["O", 0.6509, 0.3888, 0.541], ["Y", 0.7784, 0.1435, 0.1722], ["O", 0.425, 0.586, 0.2011], ["O", 0.1629, 0.6973, 0.8571], ["O", 0.5325, 0.2004, 0.8962], ["O", 0.9814, 0.944, 0.5763], ["O", 0.2294, 0.8389, 0.6145], ["Ga", 0.6041, 0.2891, 0.3927], ["O", 0.1388, 0.9612, 0.7953], ["O", 0.0059, 0.3717, 0.6981], ["O", 0.9178, 0.0839, 0.3378], ["O", 0.7188, 0.2993, 0.0614], ["Y", 0.7197, 0.5262, 0.4048], ["O", 0.7045, 0.9923, 0.5241], ["Y", 0.3512, 0.5342, 0.8134], ["O", 0.9485, 0.789, 0.0374], ["Ga", 0.8806, 0.6378, 0.5791], ["O", 0.2342, 0.1984, 0.6581], ["Y", 0.5872, 0.7279, 0.6574], ["O", 0.6008, 0.0845, 0.0835], ["Y", 0.9853, 0.276, 0.3466], ["Y", 0.8154, 0.0028, 0.688], ["O", 0.1855, 0.8958, 0.0409], ["O", 0.4169, 0.0233, 0.7611], ["O", 0.4997, 0.2223, 0.5082], ["O", 0.9028, 0.8738, 0.8152], ["O", 0.8324, 0.8248, 0.274], ["Y", 0.5819, 0.9968, 0.9], ["O", 0.9661, 0.5507, 0.9774], ["Y", 0.2473, 0.5098, 0.2902], ["Y", 0.1744, 0.0359, 0.5669], ["Y", 0.5088, 0.0223, 0.5879], ["O", 0.6196, 0.6681, 0.3031], ["O", 0.2193, 0.5151, 0.0823], ["Y", 0.1671, 0.3588, 0.5765], ["O", 0.5142, 0.8688, 0.2438], ["O", 0.7648, 0.2619, 0.3493], ["O", 0.295, 0.1602, 0.0008], ["O", 0.8847, 0.0185, 0.0792], ["Y", 0.1753, 0.3191, 0.0573], ["Y", 0.3405, 0.8808, 0.3598], ["Y", 0.351, 0.2175, 0.805], ["O", 0.16, 0.932, 0.3794], ["O", 0.7242, 0.3873, 0.8309], ["Y", 0.3393, 0.2098, 0.3711], ["O", 0.2227, 0.3843, 0.8785], ["O", 0.1441, 0.2085, 0.4328], ["Ga", 0.6915, 0.2453, 0.9042], ["O", 0.4145, 0.6585, 0.9696], ["O", 0.4066, 0.7068, 0.7316], ["O", 0.9302, 0.6447, 0.733], ["O", 0.9969, 0.7001, 0.4782], ["O", 0.3304, 0.6728, 0.3779], ["Y", 0.3084, 0.6722, 0.5684], ["Y", 0.0544, 0.8066, 0.7001], ["Y", 0.9828, 0.8926, 0.386], ["O", 0.7042, 0.5768, 0.0363], ["O", 0.9936, 0.3029, 0.1509], ["O", 0.3106, 0.3278, 0.1951], ["O", 0.3519, 0.0382, 0.4742], ["Ga", 0.48, 0.4003, 0.5613], ["Y", 0.485, 0.2571, 0.0864], ["Y", 0.1147, 0.6904, 0.0573], ["Y", 0.8212, 0.7052, 0.9004], ["O", 0.3352, 0.4003, 0.4578], ["O", 0.845, 0.177, 0.5761], ["O", 0.2102, 0.5369, 0.667], ["O", 0.1014, 0.6473, 0.2477], ["O", 0.4964, 0.5757, 0.53], ["O", 0.3576, 0.0412, 0.2189], ["O", 0.4287, 0.3875, 0.7155], ["O", 0.7594, 0.115, 0.8388], ["O", 0.5628, 0.4356, 0.3261], ["Y", 0.0656, 0.5103, 0.8098], ["Ga", 0.4841, 0.5893, 0.3584], ["Ga", 0.3099, 0.0026, 0.0654], ["Y", 0.6638, 0.8422, 0.3831], ["O", 0.4852, 0.4302, 0.9719], ["O", 0.8716, 0.5139, 0.2783], ["O", 0.497, 0.8405, 0.5056], ["O", 0.6393, 0.9038, 0.7342], ["O", 0.8723, 0.4862, 0.5234], ["O", 0.6982, 0.834, 0.019], ["Ga", 0.0004, 0.5813, 0.3578], ["Ga", 0.5337, 0.0335, 0.2245], ["O", 0.7395, 0.7026, 0.5262], ["Ga", 0.8265, 0.8688, 0.1199], ["Y", 0.8168, 0.3493, 0.6519], ["Y", 0.019, 0.9571, 0.9501], ["Y", 0.5509, 0.7302, 0.1055], ["O", 0.6594, 0.625, 0.8045], ["O", 0.427, 0.912, 0.9881], ["O", 0.6829, 0.03, 0.3033], ["O", 0.0903, 0.4458, 0.3963]]}, "structure_after_r2scan": {"lattice_angstrom": [[11.055, 0.031, 0.399], [0.031, 11.136, 0.343], [0.399, 0.343, 11.258]], "sites_fractional": [["Ga", 0.8034, 0.0907, 0.4162], ["Ga", 0.3772, 0.5379, 0.058], ["Ga", 0.6269, 0.5138, 0.9111], ["Y", 0.3212, 0.8384, 0.864], ["Y", 0.818, 0.4686, 0.1277], ["O", 0.5419, 0.1999, 0.2798], ["O", 0.6502, 0.365, 0.547], ["Y", 0.8088, 0.1632, 0.1574], ["O", 0.4376, 0.568, 0.1938], ["O", 0.1627, 0.6681, 0.864], ["O", 0.5112, 0.2063, 0.9113], ["O", 0.9919, 0.9401, 0.5617], ["O", 0.2136, 0.8243, 0.5296], ["Ga", 0.6165, 0.2834, 0.3967], ["O", 0.166, 0.9295, 0.7661], ["O", 0.996, 0.3601, 0.7119], ["O", 0.9493, 0.0743, 0.328], ["O", 0.7106, 0.3168, 0.0551], ["Y", 0.7132, 0.5318, 0.4349], ["O", 0.703, 0.9976, 0.5179], ["Y", 0.3234, 0.5311, 0.821], ["O", 0.9478, 0.7996, 0.0294], ["Ga", 0.8737, 0.6368, 0.5942], ["O", 0.2115, 0.1892, 0.6846], ["Y", 0.5845, 0.7403, 0.667], ["O", 0.6331, 0.0989, 0.0693], ["Y", 0.9828, 0.2714, 0.3718], ["Y", 0.8208, 0.0039, 0.6763], ["O", 0.1889, 0.8702, 0.0189], ["O", 0.4185, 0.0231, 0.7746], ["O", 0.4889, 0.2202, 0.5101], ["O", 0.9162, 0.8859, 0.8043], ["O", 0.862, 0.8293, 0.2763], ["Y", 0.5776, 0.006, 0.9067], ["O", 0.9432, 0.5559, 0.993], ["Y", 0.247, 0.5118, 0.292], ["Y", 0.1697, 0.0424, 0.5817], ["Y", 0.5038, 0.0256, 0.5903], ["O", 0.6258, 0.6728, 0.3017], ["O", 0.2139, 0.5117, 0.0889], ["Y", 0.1664, 0.3583, 0.5904], ["O", 0.5196, 0.88, 0.2532], ["O", 0.7756, 0.2489, 0.3434], ["O", 0.2195, 0.1252, 0.0033], ["O", 0.9041, 0.0322, 0.0601], ["Y", 0.1585, 0.3061, 0.075], ["Y", 0.3462, 0.877, 0.3699], ["Y", 0.3271, 0.2048, 0.8245], ["O", 0.1996, 0.9304, 0.2551], ["O", 0.7066, 0.3983, 0.8233], ["Y", 0.3435, 0.2117, 0.3688], ["O", 0.1975, 0.3754, 0.8919], ["O", 0.1503, 0.2066, 0.45], ["Ga", 0.6766, 0.2527, 0.9063], ["O", 0.4044, 0.677, 0.9688], ["O", 0.3933, 0.7032, 0.7256], ["O", 0.9258, 0.6481, 0.7417], ["O", 0.9934, 0.6983, 0.4837], ["O", 0.346, 0.6683, 0.3679], ["Y", 0.3193, 0.6571, 0.5597], ["Y", 0.0672, 0.7909, 0.6831], ["Y", 0.0257, 0.8822, 0.3625], ["O", 0.6834, 0.589, 0.0405], ["O", 0.9716, 0.3055, 0.1635], ["O", 0.3081, 0.3247, 0.1977], ["O", 0.3445, 0.0374, 0.4746], ["Ga", 0.4745, 0.3884, 0.5655], ["Y", 0.4914, 0.2669, 0.1013], ["Y", 0.1006, 0.6827, 0.0595], ["Y", 0.8188, 0.7223, 0.908], ["O", 0.3379, 0.4071, 0.4528], ["O", 0.8723, 0.177, 0.5481], ["O", 0.1896, 0.5423, 0.6672], ["O", 0.1049, 0.6578, 0.2582], ["O", 0.5073, 0.5627, 0.5242], ["O", 0.3879, 0.0859, 0.187], ["O", 0.389, 0.3801, 0.7104], ["O", 0.7487, 0.1459, 0.8027], ["O", 0.5928, 0.4339, 0.3204], ["Y", 0.0404, 0.499, 0.8237], ["Ga", 0.4928, 0.5744, 0.3471], ["Ga", 0.2823, 0.9889, 0.1029], ["Y", 0.674, 0.8409, 0.38], ["O", 0.4728, 0.4408, 0.9624], ["O", 0.868, 0.5221, 0.2983], ["O", 0.5009, 0.8444, 0.512], ["O", 0.6417, 0.9093, 0.7412], ["O", 0.8629, 0.4854, 0.546], ["O", 0.7029, 0.8489, 0.0317], ["Ga", 0.9965, 0.5818, 0.3702], ["Ga", 0.5553, 0.0403, 0.2128], ["O", 0.737, 0.7076, 0.534], ["Ga", 0.8353, 0.8866, 0.1235], ["Y", 0.8124, 0.3242, 0.663], ["Y", 0.0416, 0.964, 0.9312], ["Y", 0.5439, 0.7438, 0.1101], ["O", 0.6636, 0.6447, 0.8109], ["O", 0.4298, 0.9123, 0.0156], ["O", 0.7125, 0.0209, 0.2793], ["O", 0.0868, 0.4421, 0.4073]]}, "run_times": ["r²SCAN and HSE06 on the channel's crystal in our DFT code (4 atoms): 11 s on 16 vCPUs (Intel Xeon).", "melt, quench and vibrations of the glass with PET-MAD, 6 runs (100 atoms): 1,458 to 2,044 s each on 4 vCPUs (AMD EPYC).", "r²SCAN relaxation of the glass in our DFT code, 6 runs (100 atoms): 153 to 437 s each on 16 vCPUs (AMD EPYC, Intel Xeon).", "levels of the glass in our DFT code, once with HSE06 and twice with dielectric-dependent PBE0, 6 runs (100 atoms): 248 to 917 s each on 16 vCPUs (AMD EPYC, Intel Xeon).", "melt and quench of the insulator on the channel with PET-MAD, 10 runs (287 atoms): 673 to 2,195 s each on 16 vCPUs (AMD EPYC, Intel Xeon).", "r²SCAN relaxation of the stack in our DFT code, 10 runs (377 atoms): 387 to 1,108 s each on 16 vCPUs (Intel Xeon)."]}